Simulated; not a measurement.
{"formula": "La4Mg3Sn", "space_group": "R-3m", "property": "electric field gradients and quadrupole couplings", "method": {"name": "r²SCAN", "program": "dft", "known_error": "In our tests on 74 crystals, 83 quadrupole couplings of various elements lay typically 10% from the measured ones, and within 25% four times in five, though small ones can be far off."}, "notes": ["The gradients are for atoms at rest. Vzz is the tensor's principal value of largest size. A coupling is the size of eQVzz/h, for the isotope's tabulated quadrupole moment Q (Stone, IAEA, INDC(NDS)-0833, 2021). A site's number counts its element's sites in the structure's order.", "Spin–orbit coupling is left out, which can move the gradients at and beside Sn. In our tests it moved some heavy elements' by next to nothing, and Bi's in Bi₂Se₃ by over half."], "caution": "Some of these results are doubtful; see the notes after them.", "structure": {"cell": {"a": 5.608, "c": 27.559}, "sites": [["La", "6c", 0, 0, 0.1265], ["La", "6c", 0, 0, 0.3769], ["Mg", "3a", 0, 0, 0], ["Mg", "6c", 0, 0, 0.2553], ["Sn", "3b", 0, 0, 0.5]], "relaxed_in": "r²SCAN", "starting_structure": "a calculated one from the Alexandria database"}, "values": {"sites": {"La1": {"Vzz_1e21_V_per_m2": 0.31, "asymmetry": 0.0, "Vzz_axis": "along c (towards a neighbouring Mg)", "isotope": "139La", "quadrupole_coupling_size_MHz": 1.53, "highest_NQR_line_MHz": 0.329}, "La2": {"Vzz_1e21_V_per_m2": -0.82, "asymmetry": 0.0, "Vzz_axis": "along c (along its bonds to Mg and Sn)", "isotope": "139La", "quadrupole_coupling_size_MHz": 4.07, "highest_NQR_line_MHz": 0.871}, "Mg1": {"Vzz_1e21_V_per_m2": -0.1, "asymmetry": 0.0, "isotope": "25Mg", "quadrupole_coupling_size_MHz": 0.472, "highest_NQR_line_MHz": 0.142}, "Mg2": {"Vzz_1e21_V_per_m2": 0.3, "asymmetry": 0.0, "isotope": "25Mg", "quadrupole_coupling_size_MHz": 1.44, "highest_NQR_line_MHz": 0.431}, "Sn": {"Vzz_1e21_V_per_m2": -1.24, "asymmetry": 0.0}}}, "ground_state": {"method": "r²SCAN", "program": "dft", "energy_above_hull_meV_per_atom": 43, "magnetic_order": "none"}, "notes_on_the_results": {"notes": ["At Mg1, Mg2 and Sn, a coarser mesh of k-points may change the gradient by up to a quarter, or by 0.04 × 10²¹ V/m² where it is small."]}, "run_times": {"this_property": ["r²SCAN single point with electric field gradients, 2 runs (8 atoms): 11 s (864 k-points) and 17 s (1,728 k-points) on 16 vCPUs."]}}